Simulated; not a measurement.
{"material": "A free film of rutile (P4₂/mnm) GeO2 with (110) faces, 3 layers of cations thick, at its crystal's own lattice, bare", "series": ["A free film of a compound in the phase rutile (P4₂/mnm) with (110) faces, 3 layers of cations thick, at its crystal's own lattice, bare. What changes is the compound.", "A free film of rutile (P4₂/mnm) GeO2 with (110) faces, at its crystal's own lattice, bare. What changes is the thickness."], "method": "Plane-wave PAW DFT in VASP 6.6.1, with static nuclei and a 600 eV cutoff, on a neutral periodic film of Ge6O12 with 14 Å of vacuum and a dipole correction. It was cut from the crystal's r²SCAN+rVV10 structure (indexed on a cell of 4.404, 4.404 and 2.875 Å at 90.0°, 90.0° and 90.0°), with a face of 2.875 × 6.228 Å at 90.0°. Energies are on a 3×3 k-mesh that is shifted off Γ. Levels are on a 6×4 one with Γ, which can miss a band's edge, and so are HSE06's energies, as differences from r²SCAN+rVV10's. One-shot HSE06 is HSE06's energy and levels on r²SCAN+rVV10's orbitals, without self-consistency. There is no vibrational energy, substrate or electrode. The learned potential PET-MAD, with an electrostatic term of ours, relaxed 144 arrangements of a face on 1 cut between the layers of cations, with the inside held, and then 10 whole films. With its steps, r²SCAN+rVV10 relaxed 1 structure. No larger cell was searched, and no other phase unless the film fell into it. Every atom was free, with no symmetry. The other functionals' values are single points on that structure and on its crystal's. By our own marks, a film keeps its phase if at most a twentieth of its middle layers' bonds break, as few are new, and as vectors they lie within 0.35 Å of the crystal's on average. A bond that moves by over 1.2 Å counts as broken.", "known_errors": ["r²SCAN+rVV10's bare surface energies, as means over Wulff shapes, against 17 measured on oxides, nearly all by calorimetry on powders: 28% off on average (our mark is 25%), and 7 are too large in size; the changes between them are 79% off (mark 50%), and 37 of 49 go the right way. This missed our marks. The measurements disagree too: monoclinic ZrO2 has 3.45 J/m² by its heat of solution (Radha et al., 2009), and 1.93 by that of adsorbing water (Drazin and Castro, 2015).", "r²SCAN+rVV10's shifts of the outer atoms, against 18 from diffraction on TiO2, Al2O3, MgO and ZnO: 64% off on average (our mark is 40%), and 12 are too large in size; 16 of 18 have the right sign. This missed our marks.", "The crystals' ionisation energies in HSE06, one-shot or self-consistent, against 9 from photoemission on oxides and GaN: 7% off on average (our mark is 10%), and 3 are too large in size; the changes between them are 71% off (mark 50%), and 24 of 27 go the right way. This missed our marks.", "A search with twice the effort, from another seed, found a lower form, by over 0.02 J/m², in 0 of 40 bare films that keep their phase. The largest gain was 0.00 J/m², or 0% of their mean surface energy.", "The records give the forms so found, but a film with no such start may have missed as much.", "In PBEsol, Quantum ESPRESSO's energies for each area differ from VASP's by 1.1% on average, in 82 of our bare films.", "On average over the 15 of our bare GeO2 films that had both, one-shot HSE06 differs from self-consistent HSE06 by 0.5% in the energy for each area, +0.01 eV (+0.1%) in the ionisation energy and -0.02 eV (-0.6%) in the gap."], "thickness_at_the_crystal's_density_nm": 0.93, "r²SCAN+rVV10_phase": "Of the 18 bonds that its middle has as cut, it has broken 0, and it has made 0 new. As vectors they lie 0.06 Å from the crystal's. The coordination there is 6.0. So it keeps its phase.", "energies": {"about": "The film's energy over that of its crystal, for the area of its two faces, so it's their mean.", "surface_energy_J_per_m2": {"r²SCAN+rVV10": 1.533, "r²SCAN": 1.273, "PBEsol": 1.112, "LDA": 1.374, "one-shot HSE06": 1.149, "HSE06": 1.141, "spread_as_percent_of_the_main_value": 27}, "the_compound's_usual_phase": "rutile (P4₂/mnm)", "the_film's_energy_over_that_phase's_crystal_meV_per_cation": {"r²SCAN+rVV10": 570.9, "r²SCAN": 474.1, "PBEsol": 414.4, "LDA": 511.7, "one-shot HSE06": 427.9, "HSE06": 425.2}}, "r²SCAN+rVV10_stress": {"about": "The film's stress beyond its crystal's, as the mean of its two faces. It's positive where a face would shrink, and x is along the cell's first axis.", "surface_stress_N_per_m": {"xx": 4.01, "yy": -2.39, "xy": 0.0}}, "levels_eV": {"the_top's_vacuum_over_the_bottom's": {"r²SCAN+rVV10": 0.0, "r²SCAN": 0.0, "PBEsol": 0.0, "LDA": 0.0, "HSE06": 0.0}, "about_the_edges": "Against the vacuum beside each face. The film's own edges are its last filled and first empty levels, wherever in the film they lie. The crystal's edges are those of the bulk, placed by the mean potential at the middle layers' cations, so they leave out surface states and confinement.", "the_film's_own_edges": {"r²SCAN+rVV10": {"top": {"ionisation_energy": 8.01, "electron_affinity": 6.02}, "bottom": {"ionisation_energy": 8.01, "electron_affinity": 6.02}, "gap": 1.99}, "one-shot HSE06": {"top": {"ionisation_energy": 8.89, "electron_affinity": 5.72}, "bottom": {"ionisation_energy": 8.89, "electron_affinity": 5.72}, "gap": 3.16}, "HSE06": {"top": {"ionisation_energy": 8.85, "electron_affinity": 5.69}, "bottom": {"ionisation_energy": 8.85, "electron_affinity": 5.69}, "gap": 3.16}}, "the_crystal's_edges": {"r²SCAN+rVV10": {"top": {"ionisation_energy": 8.49, "electron_affinity": 6.03}, "bottom": {"ionisation_energy": 8.49, "electron_affinity": 6.03}, "gap": 2.46}, "one-shot HSE06": {"top": {"ionisation_energy": 9.39, "electron_affinity": 5.71}, "bottom": {"ionisation_energy": 9.39, "electron_affinity": 5.72}, "gap": 3.68}, "HSE06": {"top": {"ionisation_energy": 9.42, "electron_affinity": 5.69}, "bottom": {"ionisation_energy": 9.42, "electron_affinity": 5.69}, "gap": 3.73}}}, "r²SCAN+rVV10_structure": {"about": "Coordinations are Hoppe's effective ones, with their weighted bond lengths. An anion's charge is Bader's, with its hydrogens'. A face's anions are those down to 1.2 Å under its outer layer of cations.", "space_group_within_0.05_A": "Pmmm", "its_cut_leaves_two_like_faces": true, "the_crystal": {"coordination": 6.0, "bond_A": 1.887, "bader_charge_e": 2.6, "anions": ["4 O on 3 cations at 1.89 Å, -1.30 e"]}, "layers_of_cations_from_the_top": {"coordination": [5.3, 6.0, 5.3], "bond_A": [1.871, 1.887, 1.871], "bader_charge_e": [2.51, 2.59, 2.51]}, "spacings_between_them_A": [3.14, 3.14], "their_changes_from_the_crystal's_percent": [0.8, 0.8], "each_face's_anions_and_any_foreign_ones_inside": {"top": ["1 O on 2 cations at 1.80 Å, -1.22 e", "2 O on 3 cations at 1.89 Å, -1.25 e"], "bottom": ["1 O on 2 cations at 1.80 Å, -1.22 e", "2 O on 3 cations at 1.89 Å, -1.25 e"]}, "cell_A": [[2.875, 0.0, 0.0], [0.0, 6.228, 0.0], [0.0, 0.0, 22.7]], "fractional_positions": {"O": "0.9987 0.5001 0.6914; 0.4987 0.8149 0.6441; 0.4987 0.1860 0.6438; 0.9987 0.5010 0.5835; 0.9989 0.0001 0.5531; 0.4988 0.3008 0.5001; 0.4988 0.7003 0.4999; 0.9989 0.0009 0.4469; 0.9988 0.5000 0.4164; 0.4989 0.8149 0.3562; 0.4989 0.1859 0.3559; 0.9990 0.5006 0.3086", "Ge": "0.4987 0.5003 0.6440; 0.9987 0.0003 0.6327; 0.4989 0.0005 0.5000; 0.9988 0.5005 0.5000; 0.9989 0.0005 0.3673; 0.4989 0.5005 0.3560"}}, "run_times": ["a crystal's r²SCAN+rVV10 relaxation in VASP, with steps from PET-MAD (6 atoms): 347 s on 16 vCPUs (AMD EPYC).", "a search of the faces with the learned potential PET-MAD, 2 runs (18 atoms): 105 to 170 s each on 16 vCPUs (AMD EPYC).", "a film's r²SCAN+rVV10 relaxation in VASP, with steps from PET-MAD (18 atoms): 312 s on 16 vCPUs (AMD EPYC).", "a film's single points in VASP, in r²SCAN+rVV10, r²SCAN, PBEsol and the LDA, with Bader's charges by critic2 (18 atoms): 521 s on 16 vCPUs (AMD EPYC).", "a film's one-shot HSE06 single point in VASP, after one in r²SCAN+rVV10 (18 atoms): 519 s on 16 vCPUs (AMD EPYC).", "a film's HSE06 single point in VASP, after one in r²SCAN+rVV10 (18 atoms): 2,767 s on 32 vCPUs (Intel Xeon).", "a crystal's single points in VASP, in r²SCAN+rVV10, r²SCAN, PBEsol and the LDA, with Bader's charges by critic2 (6 atoms): 170 s on 8 vCPUs (Intel Xeon).", "a crystal's one-shot HSE06 single point in VASP, after one in r²SCAN+rVV10, 2 runs (6 atoms): 287 to 464 s each on 16 vCPUs (AMD EPYC, Intel Xeon).", "a crystal's HSE06 single point in VASP, after one in r²SCAN+rVV10, 2 runs (6 atoms): 4,719 to 4,934 s each on 32 vCPUs (AMD EPYC).", "a crystal's single points in VASP, in r²SCAN+rVV10, r²SCAN, PBEsol and the LDA, with Bader's charges by critic2 (6 atoms): 267 s on 16 vCPUs (AMD EPYC)."]}